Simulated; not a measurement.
{"material": "amorphous Zn₀.₉Mg₀.₁O₁ on GaN", "family": "amorphous insulators on GaN and silicon carbide", "design": {"channel": "GaN", "host": "Zn", "guest": "Mg", "share": 0.1, "nitrogen": 0}, "what": "one cell of amorphous Zn₀.₉Mg₀.₁O₁", "formula": "Mg7Zn63O70", "method": "Quenched from the melt with the learned potential PET-MAD, which also gave the vibrations, and relaxed with its cell in r²SCAN (our DFT code). The gap with vibrations is from one snapshot, so its difference from the gap at rest is noisy. A gap is at Γ. It passes over one filled level for every 20 anions, and up to as many empty ones that are spread over fewer than ten atoms. The optical permittivity is from r²SCAN in VASP.", "check_against_measurements": {"summary": "Barriers for holes were compared with 18 photoemission values from three groups, mostly of simple oxides on GaN. A change of insulator within one group's values was 0.63 eV off, against 1.03 eV for predicting no change, but among the metal oxides alone it was hardly better than predicting no change. Barriers for electrons failed the same check (1.6 eV off, no better than no change), and oxynitrides, the interface's own dipole and the other properties are unchecked.", "properties": {"barrier for holes": {"bar": "missed, with an error in a change of 0.63 eV, where 0.5 was allowed and predicting no change gives 1.03", "least_change_taken_as_resolved": "0.65 eV"}}, "failed": {"barrier for electrons": "an error in a change of 1.63 eV, against a bar of 0.50 and 1.60 for predicting no change"}}, "known_limit": "Against 12 measured cases on GaN and SiC, ten of this method's conduction edges were within about 0.8 eV, as often high as low. MgO's was about 3 eV too low, and that of an oxide of Al and Ti 1.5 eV too high. So a change in the barrier for electrons between insulators was no better than predicting none.", "caveats": ["By our own rule, a cell is partly crystallised if its cations' strongest Bragg peak is over half a perfect crystal's. Glassy ones have 0.15 to 0.4 of it, and some lie between.", "The hybrid's gaps of these glasses can miss those of real films by about 2 eV either way. Silica's is 9.9 eV against a measured 8.9 (Afanas'ev and Stesmans, 2000), and MgO's barriers on GaN are 2.3 eV for holes and 0.1 for electrons, against a measured 1.2 and 2.8 (Supardan and colleagues, 2019)."], "quench_ps": 14.7, "partly_crystallised": false, "density_g_cm3": 4.979, "optical_permittivity_zz": 4.017, "gap_ev": {"r2scan": 1.281, "hse06": 2.484, "dielectric_dependent_pbe0": 3.195, "dielectric_dependent_pbe0_with_vibrations": 3.058}, "cations": {"Mg": {"anions_around": 4.0, "median_bond_angstrom": 1.985}, "Zn": {"anions_around": 3.952, "median_bond_angstrom": 1.984}}, "largest_force_left_ev_angstrom": 0.017, "structure_from_learned_potential": {"lattice_angstrom": [[12.226, 0.0, 0.0], [0.0, 12.226, 0.0], [0.0, 0.0, 12.226]], "sites_fractional": [["Zn", 0.1209, 0.755, 0.8889], ["O", 0.9006, 0.3486, 0.6625], ["O", 0.869, 0.2717, 0.2892], ["Zn", 0.7425, 0.3853, 0.9031], ["O", 0.8804, 0.9418, 0.4125], ["Zn", 0.675, 0.4493, 0.4171], ["Mg", 0.9019, 0.4125, 0.0536], ["O", 0.7087, 0.7837, 0.3738], ["O", 0.624, 0.2463, 0.6545], ["Zn", 0.2159, 0.0775, 0.6463], ["O", 0.9376, 0.7088, 0.2935], ["O", 0.8493, 0.5175, 0.9394], ["O", 0.1507, 0.7293, 0.5917], ["Zn", 0.9478, 0.2012, 0.6703], ["O", 0.4556, 0.1663, 0.4647], ["O", 0.8717, 0.7883, 0.0049], ["Zn", 0.8566, 0.5831, 0.2456], ["Zn", 0.8691, 0.7687, 0.4201], ["Zn", 0.7137, 0.1744, 0.5411], ["Zn", 0.0082, 0.7499, 0.096], ["O", 0.7464, 0.3596, 0.0675], ["O", 0.354, 0.6242, 0.5535], ["Mg", 0.2697, 0.7721, 0.1048], ["Zn", 0.8677, 0.1077, 0.8752], ["O", 0.7329, 0.4832, 0.2752], ["O", 0.9715, 0.5831, 0.7319], ["O", 0.5716, 0.8509, 0.1381], ["O", 0.0742, 0.6362, 0.9835], ["Zn", 0.3914, 0.0261, 0.4234], ["Mg", 0.6442, 0.5294, 0.1303], ["O", 0.5871, 0.2883, 0.2805], ["Zn", 0.2425, 0.3407, 0.6158], ["Zn", 0.4789, 0.4132, 0.2919], ["Zn", 0.4826, 0.2524, 0.5898], ["Zn", 0.8291, 0.0724, 0.3027], ["Zn", 0.2039, 0.2799, 0.1196], ["O", 0.7483, 0.2257, 0.8735], ["O", 0.886, 0.7545, 0.5717], ["O", 0.5361, 0.5164, 0.402], ["Zn", 0.7394, 0.7428, 0.6224], ["Zn", 0.4995, 0.0116, 0.8896], ["O", 0.4534, 0.8714, 0.9172], ["Mg", 0.1469, 0.8723, 0.5244], ["O", 0.75, 0.7088, 0.7864], ["O", 0.8287, 0.966, 0.8283], ["Zn", 0.1396, 0.9686, 0.0678], ["Zn", 0.6095, 0.0053, 0.1572], ["Zn", 0.1881, 0.5825, 0.5325], ["O", 0.594, 0.0221, 0.7573], ["O", 0.0079, 0.9053, 0.1326], ["Zn", 0.5046, 0.6607, 0.6318], ["O", 0.0644, 0.4009, 0.8511], ["O", 0.6973, 0.4663, 0.7733], ["Zn", 0.0246, 0.4355, 0.6898], ["Zn", 0.7095, 0.8007, 0.2151], ["Zn", 0.6143, 0.1793, 0.7997], ["Zn", 0.716, 0.9285, 0.4435], ["O", 0.6066, 0.1426, 0.0886], ["O", 0.017, 0.8242, 0.793], ["O", 0.2635, 0.7315, 0.8186], ["Zn", 0.7411, 0.368, 0.6555], ["O", 0.2999, 0.9106, 0.4739], ["Zn", 0.4203, 0.4589, 0.7631], ["Zn", 0.8579, 0.9374, 0.0722], ["Zn", 0.4583, 0.8648, 0.2497], ["Zn", 0.5355, 0.9117, 0.6687], ["Zn", 0.1161, 0.5532, 0.1208], ["Zn", 0.385, 0.7759, 0.4778], ["O", 0.3476, 0.3845, 0.3839], ["O", 0.9732, 0.4914, 0.1734], ["O", 0.5035, 0.4399, 0.1362], ["Zn", 0.2893, 0.7351, 0.6691], ["Zn", 0.7793, 0.6603, 0.0031], ["Zn", 0.3664, 0.6423, 0.891], ["Zn", 0.9874, 0.9179, 0.2894], ["Zn", 0.5684, 0.1483, 0.3467], ["O", 0.3492, 0.4764, 0.9033], ["Zn", 0.0935, 0.6907, 0.325], ["Zn", 0.7475, 0.9884, 0.701], ["O", 0.1685, 0.466, 0.6384], ["O", 0.1034, 0.8487, 0.3739], ["O", 0.6381, 0.6385, 0.5614], ["Mg", 0.5204, 0.7596, 0.019], ["O", 0.4793, 0.6043, 0.7769], ["O", 0.4841, 0.0244, 0.2864], ["O", 0.0117, 0.1385, 0.8058], ["O", 0.8714, 0.0947, 0.0366], ["O", 0.4664, 0.751, 0.3529], ["O", 0.8317, 0.0995, 0.6188], ["Zn", 0.0628, 0.2462, 0.9146], ["O", 0.4747, 0.1636, 0.8779], ["O", 0.7609, 0.9605, 0.1998], ["Zn", 0.2108, 0.4174, 0.8917], ["O", 0.0012, 0.1905, 0.494], ["Zn", 0.0067, 0.7243, 0.6629], ["Zn", 0.9992, 0.1391, 0.1257], ["O", 0.2371, 0.4508, 0.1381], ["Zn", 0.8223, 0.5672, 0.7646], ["Zn", 0.3048, 0.8908, 0.8642], ["O", 0.1542, 0.5603, 0.3846], ["O", 0.7479, 0.3388, 0.4956], ["Zn", 0.3134, 0.0791, 0.1888], ["O", 0.142, 0.2981, 0.2835], ["O", 0.433, 0.8075, 0.6348], ["O", 0.3831, 0.6703, 0.047], ["O", 0.3652, 0.2142, 0.122], ["Mg", 0.3099, 0.2305, 0.4139], ["Zn", 0.7357, 0.3294, 0.2327], ["O", 0.146, 0.7007, 0.1747], ["Zn", 0.064, 0.9759, 0.7664], ["O", 0.2279, 0.9943, 0.7754], ["O", 0.2009, 0.8577, 0.9855], ["O", 0.2585, 0.201, 0.5685], ["O", 0.2189, 0.2696, 0.9502], ["Zn", 0.2265, 0.9246, 0.3221], ["O", 0.7441, 0.6581, 0.1581], ["O", 0.1625, 0.1108, 0.1122], ["O", 0.6769, 0.8924, 0.5939], ["Mg", 0.9475, 0.0357, 0.5228], ["Zn", 0.8876, 0.2837, 0.4475], ["Zn", 0.2174, 0.4432, 0.3049], ["O", 0.6179, 0.6283, 0.988], ["Zn", 0.4094, 0.4879, 0.4953], ["O", 0.2505, 0.0953, 0.3439], ["O", 0.4063, 0.3848, 0.63], ["Zn", 0.3745, 0.5091, 0.0765], ["O", 0.3093, 0.908, 0.191], ["Zn", 0.5941, 0.6772, 0.4108], ["Zn", 0.6253, 0.6083, 0.8341], ["Zn", 0.3569, 0.2062, 0.9585], ["Zn", 0.0949, 0.1614, 0.3611], ["Zn", 0.5154, 0.2643, 0.1328], ["Zn", 0.9994, 0.3454, 0.2345], ["O", 0.0079, 0.2894, 0.0644], ["O", 0.0799, 0.9928, 0.6021], ["O", 0.703, 0.0889, 0.4079], ["Zn", 0.7434, 0.1928, 0.0383], ["Zn", 0.0015, 0.5446, 0.8861], ["O", 0.9868, 0.083, 0.2745], ["Zn", 0.8627, 0.8164, 0.8466]]}, "structure_after_r2scan": {"lattice_angstrom": [[12.156, -0.067, 0.051], [-0.067, 11.651, -0.234], [0.051, -0.234, 12.741]], "sites_fractional": [["Zn", 0.129, 0.7513, 0.8879], ["O", 0.88, 0.3515, 0.704], ["O", 0.853, 0.2538, 0.2664], ["Zn", 0.797, 0.3857, 0.843], ["O", 0.8931, 0.9296, 0.4366], ["Zn", 0.6804, 0.4913, 0.4503], ["Mg", 0.8725, 0.4212, 0.0579], ["O", 0.7123, 0.7725, 0.379], ["O", 0.6136, 0.2328, 0.6568], ["Zn", 0.2341, 0.0539, 0.6318], ["O", 0.9394, 0.7181, 0.3065], ["O", 0.8429, 0.5112, 0.9389], ["O", 0.1529, 0.7428, 0.5934], ["Zn", 0.9231, 0.1981, 0.7162], ["O", 0.4734, 0.1414, 0.4674], ["O", 0.8668, 0.7831, 0.9942], ["Zn", 0.8614, 0.5833, 0.2563], ["Zn", 0.8721, 0.7544, 0.4393], ["Zn", 0.7126, 0.1738, 0.54], ["Zn", 0.0176, 0.7405, 0.0784], ["O", 0.7226, 0.3688, 0.0932], ["O", 0.3583, 0.623, 0.5406], ["Mg", 0.2672, 0.7731, 0.1035], ["Zn", 0.8685, 0.0948, 0.8929], ["O", 0.7994, 0.4689, 0.348], ["O", 0.9731, 0.5809, 0.7365], ["O", 0.5741, 0.8272, 0.1512], ["O", 0.0801, 0.6258, 0.9778], ["Zn", 0.4434, 0.9824, 0.4393], ["Mg", 0.6294, 0.5107, 0.0908], ["O", 0.5822, 0.285, 0.267], ["Zn", 0.2505, 0.3419, 0.6119], ["Zn", 0.4765, 0.4144, 0.2822], ["Zn", 0.4677, 0.2312, 0.6011], ["Zn", 0.8296, 0.0846, 0.3002], ["Zn", 0.2111, 0.2687, 0.1232], ["O", 0.7556, 0.2291, 0.8771], ["O", 0.8737, 0.7036, 0.5805], ["O", 0.538, 0.5274, 0.3849], ["Zn", 0.7217, 0.7542, 0.6184], ["Zn", 0.5316, 0.0349, 0.9328], ["O", 0.4587, 0.8907, 0.9397], ["Mg", 0.1285, 0.8795, 0.5151], ["O", 0.7455, 0.7249, 0.7717], ["O", 0.8637, 0.9667, 0.7966], ["Zn", 0.1263, 0.9732, 0.0703], ["Zn", 0.6182, 0.997, 0.1618], ["Zn", 0.1926, 0.588, 0.5324], ["O", 0.6158, 0.0133, 0.7893], ["O", 0.0025, 0.8918, 0.134], ["Zn", 0.4881, 0.6613, 0.635], ["O", 0.0669, 0.3946, 0.8438], ["O", 0.7041, 0.4837, 0.7529], ["Zn", 0.0244, 0.4258, 0.6936], ["Zn", 0.7097, 0.7783, 0.2259], ["Zn", 0.6188, 0.1856, 0.8009], ["Zn", 0.7277, 0.9276, 0.4462], ["O", 0.599, 0.1171, 0.0627], ["O", 0.0255, 0.8173, 0.7951], ["O", 0.2698, 0.7324, 0.8195], ["Zn", 0.7208, 0.3699, 0.6456], ["O", 0.2909, 0.9333, 0.4923], ["Zn", 0.4302, 0.4552, 0.756], ["Zn", 0.8516, 0.9222, 0.0847], ["Zn", 0.4592, 0.8565, 0.2505], ["Zn", 0.5356, 0.919, 0.6977], ["Zn", 0.1162, 0.5396, 0.1142], ["Zn", 0.3582, 0.78, 0.4995], ["O", 0.3511, 0.3691, 0.3784], ["O", 0.9671, 0.4974, 0.1643], ["O", 0.4922, 0.4322, 0.1295], ["Zn", 0.2677, 0.8081, 0.6902], ["Zn", 0.7754, 0.6538, 0.0102], ["Zn", 0.3715, 0.6407, 0.8846], ["Zn", 0.9792, 0.8991, 0.2923], ["Zn", 0.5779, 0.1533, 0.3487], ["O", 0.3561, 0.4687, 0.8904], ["Zn", 0.1011, 0.688, 0.3155], ["Zn", 0.7532, 0.9931, 0.6986], ["O", 0.1546, 0.4572, 0.6168], ["O", 0.1121, 0.8512, 0.3681], ["O", 0.6266, 0.6301, 0.5568], ["Mg", 0.5183, 0.762, 0.0199], ["O", 0.4878, 0.6094, 0.7754], ["O", 0.4946, 0.0301, 0.2712], ["O", 0.0131, 0.1375, 0.8227], ["O", 0.843, 0.0795, 0.0391], ["O", 0.4729, 0.8192, 0.3975], ["O", 0.833, 0.1104, 0.6186], ["Zn", 0.067, 0.2382, 0.9402], ["O", 0.4799, 0.1817, 0.877], ["O", 0.7616, 0.9475, 0.2121], ["Zn", 0.2109, 0.42, 0.8807], ["O", 0.9873, 0.2161, 0.46], ["Zn", 0.0118, 0.7205, 0.6653], ["Zn", 0.9681, 0.1365, 0.1274], ["O", 0.2417, 0.4475, 0.1428], ["Zn", 0.822, 0.5887, 0.7037], ["Zn", 0.3145, 0.9008, 0.8814], ["O", 0.1692, 0.5668, 0.3851], ["O", 0.7333, 0.3397, 0.4994], ["Zn", 0.3515, 0.0699, 0.2], ["O", 0.1263, 0.3044, 0.2603], ["O", 0.4287, 0.821, 0.6451], ["O", 0.3803, 0.67, 0.0386], ["O", 0.3644, 0.1963, 0.1116], ["Mg", 0.3297, 0.2076, 0.4232], ["Zn", 0.7284, 0.3535, 0.2482], ["O", 0.1458, 0.6944, 0.1697], ["Zn", 0.0488, 0.979, 0.7585], ["O", 0.2386, 0.9646, 0.757], ["O", 0.203, 0.8626, 0.9909], ["O", 0.296, 0.1936, 0.5826], ["O", 0.2215, 0.2831, 0.9605], ["Zn", 0.2316, 0.944, 0.333], ["O", 0.7394, 0.6238, 0.1609], ["O", 0.1199, 0.1287, 0.0751], ["O", 0.6674, 0.9057, 0.5915], ["Mg", 0.9514, 0.0652, 0.5189], ["Zn", 0.8735, 0.3176, 0.4175], ["Zn", 0.2184, 0.4371, 0.3044], ["O", 0.6172, 0.6298, 0.9797], ["Zn", 0.4157, 0.4814, 0.4822], ["O", 0.2456, 0.109, 0.3278], ["O", 0.4146, 0.3917, 0.6194], ["Zn", 0.3675, 0.5067, 0.069], ["O", 0.3134, 0.9002, 0.2032], ["Zn", 0.5792, 0.6932, 0.4188], ["Zn", 0.6359, 0.6171, 0.8298], ["Zn", 0.3586, 0.2203, 0.952], ["Zn", 0.0879, 0.1721, 0.3435], ["Zn", 0.5163, 0.2535, 0.1243], ["Zn", 0.9841, 0.3415, 0.2122], ["O", 0.9626, 0.2872, 0.0529], ["O", 0.0764, 0.0088, 0.6035], ["O", 0.7095, 0.0878, 0.4068], ["Zn", 0.7344, 0.2087, 0.0347], ["Zn", 0.9896, 0.5401, 0.8824], ["O", 0.9846, 0.0688, 0.2675], ["Zn", 0.866, 0.8132, 0.8441]]}, "run_times": ["r²SCAN and HSE06 on the channel's crystal in our DFT code (4 atoms): 11 s on 16 vCPUs (Intel Xeon).", "melt, quench and vibrations of the glass with PET-MAD, 6 runs (140 atoms): 2,231 to 3,985 s each on 4 vCPUs (AMD EPYC).", "r²SCAN relaxation of the glass in our DFT code, 6 runs (140 atoms): 378 to 1,699 s each on 16 vCPUs (Intel Xeon).", "levels of the glass in our DFT code, once with HSE06 and twice with dielectric-dependent PBE0, 6 runs (140 atoms): 658 to 1,449 s each on 16 vCPUs (Intel Xeon).", "melt and quench of the insulator on the channel with PET-MAD, 10 runs (323 atoms): 1,175 to 2,957 s each on 16 vCPUs (AMD EPYC, Intel Xeon).", "r²SCAN relaxation of the stack in our DFT code, 10 runs (413 atoms): 501 to 1,701 s each on 16 vCPUs (Intel Xeon)."]}